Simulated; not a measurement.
{"series": "Single impacts of Ar on Si(100)-(2×1), with one H on each dimer atom, after adding 5.1 HF per nm², along the normal, aimed at point 1 of an evenly scattered sequence", "what_changes": "the impact's energy", "about": "These values are gathered from the members' own records, and the series may have further members that aren't given here. A pair of members is compared in the methods that have both. The methods disagree on it if two put it in opposite orders, each by more than any stated margin, and it's otherwise too close to tell if one is within that margin. Signs are counted likewise. A percentage is null where the mean size is within the margin. Agreement between methods doesn't show that they're right.", "quantities": [{"quantity": "the share of its energy that the projectile takes away, in %", "methods_and_checks": ["Each value is from one trajectory of a neutral atom into a slab at rest, by Born–Oppenheimer dynamics in VASP in the functional that is named. It hasn't been checked against measurements. The periodic cells are small, which can change what leaves and the damage. Such cells were tested against much larger ones with Ar, on a learned potential. Where either cell lost an atom off its top, both lost as many in about 70%. The counts of broken bonds differed by 28% of their mean. Bonds are judged by distance."], "members": [{"member": "25 eV", "note": "In r²SCAN: The Ar is reflected, and keeps 2.15 eV (8.6% of its energy). Nothing else leaves within 437 fs. Once relaxed, atoms of the slab that have moved by over 1 Å: 5 F and 4 H (the deepest began 1.7 Å beneath the host's top), of which 2 took a like atom's place (2 with no change of bonds, as when a group turns). The furthest move is 3.72 Å. Bonds between its remaining atoms that are broken: none. New ones: none. Its own record lists a doubt.", "r²SCAN": 8.6}, {"member": "50 eV", "note": "In r²SCAN: The Ar hasn't left by the end, when it's 4.9 Å beneath the host's top, with 0.1 eV of kinetic energy. Nothing leaves within 485 fs. The impact reaches the slab's back, so the slab wasn't relaxed. Its own record lists a doubt.", "r²SCAN": 0.0}]}, {"quantity": "the projectile's greatest depth beneath the host's highest atom, in Å", "methods_and_checks": ["Each value is from one trajectory of a neutral atom into a slab at rest, by Born–Oppenheimer dynamics in VASP in the functional that is named. It hasn't been checked against measurements."], "members": [{"member": "25 eV", "note": "Its own record lists a doubt.", "r²SCAN": 4.22}, {"member": "50 eV", "note": "Its own record lists a doubt.", "r²SCAN": 5.62}]}, {"quantity": "the greatest kinetic energy of any of the slab's atoms, in eV", "methods_and_checks": ["Each value is from one trajectory of a neutral atom into a slab at rest, by Born–Oppenheimer dynamics in VASP in the functional that is named. It hasn't been checked against measurements."], "members": [{"member": "25 eV", "note": "Its own record lists a doubt.", "r²SCAN": 3.01}, {"member": "50 eV", "note": "Its own record lists a doubt.", "r²SCAN": 12.78}]}, {"quantity": "the potential energy at the step with the greatest force on the projectile, in eV", "methods_and_checks": ["Single points in VASP on structures from one r²SCAN trajectory for each member, counted from the slab at rest and the projectile far away. All the methods share those structures, and what an impact leaves is partly chance, so their agreement doesn't make a jump between members a trend. No such energy has been checked against a measurement."], "members": [{"member": "25 eV", "note": "Its own record lists a doubt.", "r²SCAN": 4.23, "r²SCAN+rVV10": 4.12, "PBEsol": 3.92, "RPBE": 4.68}, {"member": "50 eV", "note": "Its own record lists a doubt.", "r²SCAN": 16.11, "r²SCAN+rVV10": 15.92, "PBEsol": 15.29, "RPBE": 16.47}], "agreement": {"margin": 0.2, "all methods": {"on_each_member's_sign": {"agree": 2, "disagree": 0}, "on_each_pair's_order": {"agree": 1, "disagree": 0}}, "r²SCAN+rVV10 against r²SCAN": {"on_each_member's_sign": {"agree": 2, "disagree": 0}, "on_each_pair's_order": {"agree": 1, "disagree": 0}, "mean_difference": -0.15, "mean_absolute_difference_as_percent_of_the_mean_size": 1.5, "mean_absolute_difference_in_changes_between_members_as_percent_of_their_mean_size": 0.7}, "PBEsol against r²SCAN": {"on_each_member's_sign": {"agree": 2, "disagree": 0}, "on_each_pair's_order": {"agree": 1, "disagree": 0}, "mean_difference": -0.565, "mean_absolute_difference_as_percent_of_the_mean_size": 5.6, "mean_absolute_difference_in_changes_between_members_as_percent_of_their_mean_size": 4.3}, "RPBE against r²SCAN": {"on_each_member's_sign": {"agree": 2, "disagree": 0}, "on_each_pair's_order": {"agree": 1, "disagree": 0}, "mean_difference": 0.405, "mean_absolute_difference_as_percent_of_the_mean_size": 4.0, "mean_absolute_difference_in_changes_between_members_as_percent_of_their_mean_size": 0.8}}}]}